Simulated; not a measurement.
{"step": "Al(CH3)3* → Al(CH3)2* + CH3*", "face": "Rh(100)", "about": "Part of a network of reactions for the thermal atomic layer deposition of Rh on itself. The slab was cut from the crystal at rev-vdW-DF2's lattice (a = 3.811 Å), and is 7.6 Å thick, with its lowest 60% of atoms held. In rev-vdW-DF2 its surface energy is 14% above that of the lowest face that was tried, (111). In rev-vdW-DF2's tests of this slab with Cl, CO and an adatom, a finer k-mesh than the energies' moved an energy of adsorption by up to 0.01 eV (0.6%), a wider cell (where the site was the same) by 0.007 eV (0.4%), and more held layers by 0.02 eV (1.1%), where the percentages are of those energies' mean size.", "method": "Plane-wave PAW DFT in our DFT code. rev-vdW-DF2 made the structures and vibrations, from starts that learned potentials proposed, and r²SCAN+rVV10, optB88-vdW and RPBE are single points on those structures. optB88-vdW is close kin to rev-vdW-DF2, so their agreement shows little, and RPBE has no dispersion, so it binds large fragments too weakly. A star marks what is adsorbed. Each fragment is alone in its cell on a clean face, where a film that grows is crowded and rough. Energies are electronic, with no zero-point energy unless they say so. The slab is Rh80, with its lowest 48 atoms held, in a cell of 1.16 nm² by 25 Å, with a dipole correction. Its k-mesh is 2×2 shifted for structures and 3×3 for energies, which are extrapolated from a Gaussian smearing of 0.2 eV. Each energy had a search for lower electronic states. rev-vdW-DF2's also tested for a magnet, and the other methods have spin only where it found one. Wavenumbers are with the slab held still, so by the reduced mass the stretch of a bond to one of its atoms is too low, by up to about half where that atom is much the lighter. Reactants and products are each at their lowest found, and apart, from runs that aren't among those timed here. For a metal complex that any cycle doses, a whole silane, H2, O2, O3 and N2O, that is only among the forms in which it lands from the gas. Free molecules and solids were relaxed in rev-vdW-DF2 too, in cells and meshes of their own, and each method has one cutoff for them and the slab. Atoms count as bonded within 1.22 times the sum of their covalent radii plus 0.1 Å, and hollows of different stacking aren't told apart.", "search": "The learned potential PET-MAD began 18 scans and 40 guesses with the bonds half made, and refined the lowest, which it also tried at 24 other places. Another learned potential climbed from 32 copies of the lowest tops. DFT tried 3 of the lowest paths, and a lower one may exist. Moves between sites and conformers are taken to be faster than the step. One calculator jumped between all these structures, which is the likely cause of any warning on its trajectory's energy.", "known_errors": ["Against 15 barriers of small molecules on Ru, Rh, Ir and NiAl, derived from measurements (three are those of functionals that match molecular beams, one of them RPBE), the mean absolute error was 0.41 eV (46% of the mean size) in rev-vdW-DF2, 0.50 (55%) in r²SCAN+rVV10, 0.35 (39%) in optB88-vdW and 0.16 (18%) in RPBE. On average rev-vdW-DF2 put the 7 from the gas 0.56 eV (77%) too low, the 5 splittings on the surface 0.29 eV (31%) too low and the 3 recombinations 0.28 eV (22%) too high. In rev-vdW-DF2, 29 differences between them of over 0.2 eV (0.87 on average) were 58% off, and 86% had the right sign. So rev-vdW-DF2 missed our pass mark (0.2 eV and 25%, with differences under 50% off and 85% right in sign). RPBE met it. Trends between faces are barely tested. No measured case had a halogen, a precursor or a large ligand, or was on Mo or a silicide.", "In all 26 whole reactions that were checked against tabulated enthalpies (of metal halides, carbonyls and RuO₄), all four methods put the way from the gaseous precursor to the film too far uphill, by a mean 1.6 to 1.9 eV a molecule (47% to 57% of the mean size). Their spread doesn't show this error, and how it's shared among the steps is unknown.", "A random 162 steps were searched again on PET-MAD alone, about three times as hard and from another seed. In rev-vdW-DF2 its top was over 0.1 eV lower (about 14% of a typical barrier) in 24, and that much higher in 11. Only 10 of the lower ones were converged saddles that lead to the products, and those were at most 0.5 eV lower.", "As a test of the program alone, VASP made r²SCAN+rVV10 single points on the same structures for 1099 steps of smaller fragments without spin. Its barriers differed from our DFT code's by a mean 0.004 eV (0.6% of their mean size), and by at most 0.03."], "outcome": "The top is a saddle that was converged on DFT's forces, with a negative curvature along its mode. DFT relaxations from its two sides gave the structures before and after it. Those could stop at 0.05 eV/Å, so either may be a shelf and no true minimum.", "top_above_the_reactants_eV": {"rev-vdW-DF2": 0.03, "r²SCAN+rVV10": 0.08, "optB88-vdW": 0.01, "RPBE": 0.0, "range": "0.08 eV, of values near zero (0.07 eV without RPBE)"}, "top_above_the_free_molecule_eV": {"rev-vdW-DF2": -2.3, "r²SCAN+rVV10": -2.78, "optB88-vdW": -2.19, "RPBE": -0.78, "range": "2.00 eV, 99% of their mean size (0.59 eV without RPBE)", "signs": "agree"}, "reaction_energy_eV": {"rev-vdW-DF2": -0.2, "r²SCAN+rVV10": -0.18, "optB88-vdW": -0.2, "RPBE": -0.26, "range": "0.08 eV, 38% of their mean size (0.02 eV without RPBE)", "signs": "agree"}, "rates": {"about": "By transition-state theory, at kT/h over the highest in free energy of the top and the two sides, with no tunnelling, diffusion or count of equivalent paths. Where two fragments meet, a constant is per site, and is to be multiplied by both coverages. The adsorbate's atoms vibrate harmonically on a rigid slab, with imaginary modes and those under 50 cm⁻¹ raised to that, which understates the entropy of what is loosely bound.", "°C": [200, 300, 400], "forward": "In every method its free energy only falls, so it's at the theory's ceiling of kT/h, about 1e13 per s.", "backward": {"rev-vdW-DF2_zero_point_change_to_the_top_eV": 0.01, "rev-vdW-DF2_prefactor_over_the_top_at_300_°C_per_s": "3.3e+12", "log10_rate_constant_per_s": {"rev-vdW-DF2": [9.1, 9.7, 10.1], "r²SCAN+rVV10": [9.4, 9.9, 10.2], "optB88-vdW": [9.2, 9.7, 10.1], "RPBE": [8.5, 9.1, 9.6], "range": [0.9, 0.8, 0.6], "range_without_RPBE": [0.3, 0.2, 0.1]}}, "from_the_gas": {"about": "Of an ideal gas that is trapped at every collision, and then either leaves or takes this step, on 15 sites a nm².", "collisions_per_site_and_s_at_10_Pa": [9500.0, 8600.0, 8000.0], "log10_chance_per_collision": {"rev-vdW-DF2": [0.0, 0.0, 0.0], "r²SCAN+rVV10": [0.0, 0.0, 0.0], "optB88-vdW": [0.0, 0.0, 0.0], "RPBE": [0.0, -0.2, -0.7], "range": [0.0, 0.2, 0.7], "range_without_RPBE": [0.0, 0.0, 0.0]}}}, "in_rev-vdW-DF2": {"apart": {"Al(CH3)3*": "Al to 4 Rh; C to 1 Rh (×3)", "Al(CH3)2*": "Al to 4 Rh; C to 1 Rh (×2)", "CH3*": "C to 2 Rh; H to 1 Rh"}, "along_the_path": {"before": {"eV_against_the_top_on_the_structures_mesh": -0.01, "parting_Al1–C2_Å": 2.44, "bonded": "Al to 4 Rh; C to 1 Rh (×3)"}, "top": {"eV_against_the_top_on_the_structures_mesh": 0.0, "parting_Al1–C2_Å": 2.79, "bonded": "Al to 4 Rh; C to 1 Rh (×3)"}, "after": {"eV_against_the_top_on_the_structures_mesh": -0.07, "parting_Al1–C2_Å": 3.16, "bonded": "Al to 4 Rh; C to 2 Rh; H to 1 Rh; C to 1 Rh (×2)"}}, "at_the_top": {"bonds_to_the_slab_Å": {"Al1–Rh(s)": [2.47, 2.47, 2.5, 2.58], "C2–Rh(s)": [2.12], "C6–Rh(s)": [2.46], "C10–Rh(s)": [2.44]}, "own_bonds_Å": {"Al1–C6": 2.04, "Al1–C10": 2.04}, "bader_charge_e": 0.77, "bader_charges_e": {"Al1": 2.15, "C2": -0.21, "C6": -0.67, "C10": -0.67}, "work_function_eV": {"clean": 5.37, "with_it": 4.61}, "d_band_centre_of_the_bonded_atoms_when_clean_eV": -1.69, "largest_move_of_a_slab_atom_Å": 0.16, "wavenumbers_cm-1": "53i 56 70 112 132 157 173 183 191 203 215 234 403 423 449 569 604 620 640 644 694 1155 1164 1181 1326 1334 1346 1352 1368 1369 2751 2783 2787 2890 2933 2945 2946 3019 3021", "structure_Å": "Al1 0.00 0.00 1.64; C2 -2.04 -1.86 2.06; H3 -1.83 -2.93 2.26; H4 -1.61 -1.28 2.89; H5 -3.14 -1.72 2.13; C6 -1.06 1.47 2.58; H7 -1.69 2.27 2.12; H8 -0.27 2.02 3.12; H9 -1.73 0.95 3.28; C10 1.39 -1.16 2.59; H11 2.16 -1.85 2.16; H12 1.97 -0.42 3.16; H13 0.78 -1.79 3.25; Rh(s) -1.36 1.41 0.14; Rh(s) -1.39 -1.39 0.10; Rh(s) 1.40 1.39 -0.02; Rh(s) 1.41 -1.37 0.15"}}, "doubts": ["Some of these results are doubtful; see the notes after them."], "notes_on_the_results": {"doubts": ["On PET-MAD the molecule broke as it landed in 103 of 112 tries, so it probably also has a faster way to split than this one."]}, "run_times": ["a search for a fragment's poses with the learned potential PET-MAD (93 atoms): 1,541 s on 16 vCPUs (Intel Xeon).", "a search for a step's saddles with the learned potential PET-MAD (93 atoms): 750 s on 16 vCPUs (AMD EPYC).", "rev-vdW-DF2 search for a saddle and its ends in our DFT code, with the learned potential PET-MAD choosing the steps, 2 runs (93 atoms): 871 to 1,636 s each on 16 vCPUs (AMD EPYC, Intel Xeon).", "rev-vdW-DF2 relaxation of a slab in our DFT code (80 atoms): 67 s on 16 vCPUs (Intel Xeon).", "rev-vdW-DF2 single point on a slab in our DFT code, with a search for lower electronic states, 3 runs (80 to 93 atoms): 36 to 509 s each on 16 vCPUs (AMD EPYC).", "r²SCAN+rVV10 single point on a slab in our DFT code, with a search for lower electronic states, 2 runs (80 to 93 atoms): 157 to 354 s each on 16 vCPUs (AMD EPYC, Intel Xeon).", "optB88-vdW single point on a slab in our DFT code, with a search for lower electronic states, 2 runs (80 to 93 atoms): 99 to 129 s each on 16 vCPUs (Intel Xeon).", "RPBE single point on a slab in our DFT code, with a search for lower electronic states, 2 runs (80 to 93 atoms): 65 to 153 s each on 16 vCPUs (Intel Xeon).", "searches for saddles and their ends with a learned potential, and not DFT (93 atoms): 25 s on one shared H100.", "rev-vdW-DF2 force constants of an adsorbate by finite differences in our DFT code, 3 runs (93 atoms): 830 to 2,171 s each on 16 vCPUs (AMD EPYC, Intel Xeon)."]}